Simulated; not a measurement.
{"formula": "BiGeSbO6", "space_group": "P312", "property": "refractive index and optical absorption", "method": {"name": "r²SCAN by independent particles, moved to HSE06's gap, without excitons, local fields, phonons or spin–orbit coupling", "program": "dft", "known_error": "In our tests on 54 crystals with direct gaps over 1.2 eV, it missed the refractive index measured below the gap by 3% on average, while Abbe numbers were about a quarter too high, and absorption near the edge was often only half the measured."}, "notes": ["If p, d or f levels of Bi and Sb form a band edge, spin–orbit coupling mixes them, which can shrink the spread between polarisations.", "The onsets share the error of HSE06's gap. In our tests on 56 compounds of Tl, Pb or Bi, HSE06 without spin–orbit coupling missed the measured gap by 0.5 eV on average, and was usually too wide.", "The remaining notes are on the crystal's structure and ground state.", "With spin–orbit coupling a gap in r²SCAN is usually too narrow, so it needn't be nearer the real one than the gap without."], "caution": "Some of these results are doubtful; see the notes after them.", "values": {"refractive_index_at_long_wavelengths": 2.09, "electronic_permittivity": 4.36, "refractive_index_at_589_nm": 2.15, "birefringence_at_long_wavelengths": 0.001, "birefringence_at_589_nm": 0.003, "abbe_number": 26, "onset_of_direct_absorption_at_1_per_μm_eV": 4.22, "onset_above_band_gap_eV": 0.48, "onset_of_direct_absorption_at_10_per_μm_eV": 4.74, "direct_absorption_at_589_nm_per_μm": 0, "efficiency_of_an_ideal_solar_cell_0.5_μm_thick_by_direct_absorption_percent": 0.0}, "structure": {"cell": {"a": 5.139, "c": 5.016}, "sites": [["Bi", "1a", 0, 0, 0], ["Ge", "1d", "1/3", "2/3", 0.5], ["Sb", "1f", "2/3", "1/3", 0.5], ["O", "6l", 0.0118, 0.3778, 0.2868]], "relaxed_in": "r²SCAN", "starting_structure": "a calculated one, made by putting other elements into a structure from the Materials Project or the Crystallography Open Database and relaxing it with the learned potential PET-OMat"}, "ground_state": {"method": "r²SCAN", "program": "dft", "energy_above_hull_meV_per_atom": 4, "magnetic_order": "none"}, "notes_on_the_results": {"notes": ["Every transition is moved up by 0.73 eV, which makes the least direct gap 4.18 eV, as in HSE06. The band gap in HSE06 is 3.74 eV, and without phonons nothing is absorbed between the two.", "The transition across r²SCAN's least direct gap, at A, is allowed: its Kane energy 2|p|²/m is 2.52 eV, as a mean over polarisations (0.00 across c and 7.6 along c).", "Some polarisation reaches 1 per μm at 4.18 eV, and at 4.49 eV all of them do, a spread of 0.31 eV. By axis, it is first reached at 4.49 eV across c and 4.18 eV along c.", "Up to 11 eV, the mean ε₂, smoothed, has peaks of 5.8 at 6.8 eV and 3.9 at 8.4 eV.", "Spin–orbit coupling, which is left out, narrows the least direct gap by 0.69 eV, and may move the onsets by as much. A solar cell's efficiency could be far from this one.", "The remaining notes are on the crystal's structure and ground state.", "Without spin–orbit coupling, a wide gap in r²SCAN of an oxide of Bi is typically within about 10% of the measured edge of absorption."]}, "run_times": {"this_property": ["HSE06 single point with band energies (9 atoms, 4×4×4 k-mesh, bands at 3 k-points): 19 s on 16 vCPUs (AMD EPYC).", "r²SCAN single point with independent-particle optics, 2 runs (9 atoms, 150 k-points): 7 s (1 k-point for the optics, 15 empty bands) and 98 s (27 empty bands) on 4 vCPUs (AMD EPYC).", "Together these used 12 vCPU-minutes."]}}